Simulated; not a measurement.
{"formula": "TiIrBi", "space_group": "F-43m", "property": "relaxed structure and formation energy", "method": {"name": "r²SCAN", "program": "dft", "known_error": "On compounds other than oxides and halides in our tests, it missed measured formation enthalpies by 0.06 eV per atom and volumes by 1.6% on average. Its competing phases and elements may have used any of our builds. Put on one zero, their energies agreed within 0.13 meV per atom in nine of ten, but about one magnetic run in fifty ended in another state."}, "notes": ["A learned potential took the relaxation's first steps, and DFT finished it. No distortion of lower symmetry was looked for, except any that an order of spins or orbitals brings, so the crystal may be unstable against one.", "The values with spin–orbit coupling rest on a further run, with no atom moved. All the others leave it out. In our tests on four compounds of Pb, formation energies lay 0.12 eV per atom below measured enthalpies on average without the coupling, and 0.03 below with it.", "The hull is built from a list of measured and predicted phases of these elements, in the same method. Most of those were relaxed by a learned potential and then loosely by DFT, which in a few left the potential's cell as it was.", "In our tests the cohesive energies of 22 transition metals missed by 0.4 eV per atom on average, and a compound carries its elements' errors in proportion.", "Without spin–orbit coupling, which lowers free atoms of Tl, Pb, Bi and Po, the cohesive energy is too high.", "The formation energy is relative to ω-Ti (lower in r²SCAN than its usual form), fcc Ir and rhombohedral Bi.", "Our list of phases has no other structure of this formula, so none was compared."], "caution": "Some of these results are doubtful; see the notes after them.", "structure": {"cell": {"a": 6.267}, "sites": [["Ti", "4a", 0, 0, 0], ["Ir", "4c", 0.25, 0.25, 0.25], ["Bi", "4b", 0.5, 0.5, 0.5]], "relaxed_in": "r²SCAN", "before_relaxation": {"source": "a calculated one from the Alexandria database", "space_group": "F-43m", "cell": {"a": 6.309}, "sites": [["Ti", "4a", 0, 0, 0], ["Ir", "4c", 0.25, 0.25, 0.25], ["Bi", "4b", 0.5, 0.5, 0.5]]}}, "values": {"formation_energy_eV_per_atom": -0.56, "energy_above_hull_meV_per_atom": 77, "cohesive_energy_eV_per_atom": 5.26, "band_gap_eV": 0.93, "gap_is_direct": true, "least_direct_gap_eV": 0.93, "density_g_per_cm3": 12.12, "volume_Å3_per_atom": 20.51, "magnetic_order": "none", "formation_energy_with_spin_orbit_eV_per_atom": -0.496, "band_gap_with_spin_orbit_eV": 0.86, "least_direct_gap_with_spin_orbit_eV": 0.86, "dimensions_of_bonding": 3, "is_polar": false, "nearest_neighbours_Å": {"Ir–Bi": 2.71, "Ti–Ir": 2.71}, "neighbours": {"Ti": "4 Ir at 2.71 Å and 6 Bi at 3.13 Å", "Ir": "4 Bi at 2.71 Å and 4 Ti at 2.71 Å", "Bi": "4 Ir at 2.71 Å and 6 Ti at 3.13 Å"}, "lowest_mixture_of_other_formulas": [{"formula": "TiIr", "space_group": "Cmmm", "share_of_atoms": 0.667, "formation_energy_eV_per_atom": -0.957, "structure_is_from": "OQMD"}, {"formula": "Bi", "share_of_atoms": 0.333}], "energy_above_that_mixture_meV_per_atom": 77}, "notes_on_the_results": {"notes": ["No moments survive from a start with parallel spins.", "The band gap is direct, at Γ.", "Spin–orbit coupling changes the gap by at most a third, and on average narrows the direct gaps by under a third of the least one, so the bands are taken not to be inverted by it.", "Spin–orbit coupling narrows the gap in r²SCAN little, if at all. In our tests on such compounds of Pb, Bi or Po, that gap was typically 20 to 30% narrower than HSE06's, which may itself be too wide."]}, "run_times": {"relaxation_and_ground_state": ["The learned potential PET-MAD, first guess at the structure, which DFT may not use (3 atoms): 14 s on 4 vCPUs (AMD EPYC).", "r²SCAN single point, 4 runs (3 atoms): from 5 s (5×5×5 k-mesh, spin-polarised) to 6 s (864 k-points) on 4 vCPUs (AMD EPYC), summing to 21 s.", "r²SCAN relaxation (3 atoms, 7×7×7 k-mesh, 3 steps): 6 s on 4 vCPUs (AMD EPYC).", "r²SCAN single point with band energies, 2 runs (3 atoms, 7×7×7 k-mesh): 4 s (bands at 2 k-points) and 7 s (bands at 72 k-points) on 4 vCPUs (AMD EPYC).", "r²SCAN+SOC single point with band energies, 2 runs (3 atoms, 6×6×6 k-mesh): 8 s (bands at 8 k-points) and 8 s (with a search for the band edges over many further k-points) on 4 vCPUs (AMD EPYC).", "Together these used 4.5 vCPU-minutes."]}}